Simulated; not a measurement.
{"formula": "BaSrNCl", "space_group": "R-3m", "property": "refractive index and optical absorption", "method": {"name": "r²SCAN+rVV10 by independent particles, moved to HSE06's gap, without excitons, local fields, phonons or spin–orbit coupling", "program": "dft", "known_error": "In our tests on 54 crystals with direct gaps over 1.2 eV, it missed the refractive index measured below the gap by 3% on average, while Abbe numbers were about a quarter too high, and absorption near the edge was often only half the measured."}, "notes": ["The onsets share the error of HSE06's gap. In our tests on 150 semiconductors to which it gave 1 to 4 eV, HSE06 missed the measured gap by 0.3 eV on average, and was up to about 1 eV too narrow in ionic ones.", "Coordinates of k are in the reciprocal axes of the conventional cell.", "The remaining notes are on the crystal's structure and ground state.", "The gap in r²SCAN+rVV10 is typically 20 to 30% too narrow, by our tests."], "values": {"refractive_index_at_long_wavelengths": 2.13, "electronic_permittivity": 4.54, "refractive_index_at_589_nm": 2.27, "refractive_index_at_589_nm_by_polarisation": {"across c": 2.28, "along c": 2.26}, "birefringence_at_long_wavelengths": 0.014, "birefringence_at_589_nm": 0.016, "abbe_number": null, "onset_of_direct_absorption_at_1_per_μm_eV": 2.51, "onset_above_band_gap_eV": 0.14, "onset_of_direct_absorption_at_10_per_μm_eV": 3.22, "direct_absorption_at_589_nm_per_μm": 0, "efficiency_of_an_ideal_solar_cell_0.5_μm_thick_by_direct_absorption_percent": 12.0}, "structure": {"cell": {"a": 3.963, "c": 43.851}, "sites": [["Ba", "6c", 0, 0, 0.1126], ["Sr", "6c", 0, 0, 0.3817], ["N", "6c", 0, 0, 0.255], ["Cl", "3a", 0, 0, 0], ["Cl", "3b", 0, 0, 0.5]], "relaxed_in": "r²SCAN+rVV10", "starting_structure": "a calculated one, made by putting other elements into a structure from the Materials Project or the Crystallography Open Database and relaxing it with the learned potential PET-OMat"}, "ground_state": {"method": "r²SCAN+rVV10", "program": "dft", "energy_above_hull_meV_per_atom": 9, "magnetic_order": "none"}, "notes_on_the_results": {"notes": ["Every transition is moved up by 0.73 eV, which makes the least direct gap 2.36 eV, as in HSE06. That is also its band gap.", "The transition across r²SCAN+rVV10's least direct gap, at the zone-boundary point k = (0, 0.5, 1), is weak: its Kane energy 2|p|²/m is 0.07 eV, as a mean over polarisations (0.05 across c and 0.11 along c). No transition at that point up to 3.0 eV higher has a mean Kane energy of 1 eV.", "The polarisations' onsets lie close together: their spread, from where one reaches 1 per μm to where all do, is 0.02 eV.", "Up to 9 eV, the mean ε₂, smoothed by 0.1 eV, has 5 peaks, of which the lowest in energy and the most prominent are 3.5 at 3.9 eV, 3.7 at 4.8 eV, 4.3 at 5.4 eV and 4.3 at 8.0 eV.", "The mean index rises by 0.1718 from 656 to 486 nm, for an Abbe number of 7.4, which doesn't count, since the crystal absorbs at or near those wavelengths.", "Sunlight (AM1.5G) offers 8.0 mA/cm² above the band gap of 2.36 eV, of which a film 500 nm thick on a mirror, with no reflection at its front, absorbs 6.3. With only the radiative loss of a perfect absorber with that gap, a film's efficiency would be 12.0%."]}, "run_times": {"this_property": ["HSE06 single point with band energies (8 atoms, 64 k-points, bands at 2 k-points): 10 s on 16 vCPUs (Intel Xeon).", "r²SCAN+rVV10 single point with independent-particle optics (8 atoms, 100 k-points, 89 bands, k·p interpolation between the k-points): 21 s on 4 vCPUs (Intel Xeon).", "r²SCAN+rVV10 single point with independent-particle optics (8 atoms, 100 k-points, 1 k-point for the optics, 35 empty bands): 28 s on 4 vCPUs (Intel Xeon).", "Together these used 5.9 vCPU-minutes."]}}